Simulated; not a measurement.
{"material": "amorphous SiO₂/largely crystalline HfO₂ with an oxide layer of 75% W and 25% Rb", "family": "dipole layers between amorphous silica and largely crystalline hafnia", "design": {"dopant": "W", "codopant": "Rb", "share": 25}, "added_cations_1e14_per_cm2": {"Rb": 1.81, "W": 5.44}, "method": "Learned potentials made this structure. NEP89 quenched the two films, and PET-MAD relaxed them, and then, with every mass set to 25 u, melted the middle of the stack at 5000 K, held it at 3200 K for 4.5 ps, cooled it to 1400 K in 9 ps and then to 100 K, and relaxed it. r²SCAN at 500 eV (PAW, Γ point, dipole correction) then relaxed it for up to 12 steps, towards 0.12 eV/Å. Atoms tagged 0 stayed where the potentials put them, and those tagged 2 moved as one body. The undoped stacks' and crystalline oxides' values were calculated beforehand in the DFT code, with the same PAW files. A threshold shift is the vacuum step of a blank, which is the same stack with a layer of HfO₂, less this stack's.", "check_against_measurements": "This method missed its check: for six elements, differences between mean shifts were 0.32 V off, where 0.25 was allowed and predicting no change gives 0.44. That supports a large change's direction, and not its size. The other quantities are unchecked. No measured shift was compared for Rb. No measured shift was compared for W.", "limits": "There is no silicon channel, gate metal or fixed charge, and the layer was put at the interface by hand. The potentials have no explicit long-range electrostatics. PET-MAD's energies favour large dipoles more than r²SCAN's do, so it probably exaggerates differences between layers. The slab's free faces can set its gap. The melt's height is fixed by an assumed volume for each oxide, which the added thickness mostly repeats.", "note": "This is one small glass. Its step scatters from glass to glass by 0.6 to 1.2 V, depending on the layer, so only the mean of many is a prediction. A state's shares are as the DFT code divides it among the atoms, and another division would give other shares.", "zero_of_the_shifts": "The blank only adds HfO₂ to HfO₂, which should shift nothing, yet its vacuum step lies 0.26 ± 0.05 V from that of the stack with no layer, for an unknown cause. So the zero of these shifts is unsure by about that much, and those from the blank were mostly more negative than the measured ones.", "threshold_shift_of_all_cells_V": {"mean": -0.943, "standard_error": 0.091, "cells": 125, "mean_from_the_stack_with_no_layer": -0.665}, "r2SCAN": {"vacuum_step_hafnia_less_silica_eV": -0.663, "slab_gap_eV": 3.525, "highest_filled_state_shares": {"O": 0.95, "Si": 0.0, "Hf": 0.05, "Rb": 0.0, "W": 0.0}, "lowest_empty_state_shares": {"O": 0.43, "Si": 0.0, "Hf": 0.03, "Rb": 0.0, "W": 0.54}, "threshold_shift_V": -0.566, "largest_force_left_eV_per_angstrom": 0.081, "dopants": {"Rb": {"effective_coordination_number": 5.39, "oxygen_bond_angstrom": 2.924, "share_of_its_oxygens_on_Si": 0.17, "share_of_its_oxygens_on_Hf": 0.33}, "W": {"effective_coordination_number": 4.06, "oxygen_bond_angstrom": 1.81, "share_of_its_oxygens_on_Si": 0.0, "share_of_its_oxygens_on_Hf": 0.41}}, "Si_O_Si_bridges": 48, "oxygens_on_one_Si": 0, "O_O_bonds": 0}, "structure_from_the_learned_potentials": {"cell_angstrom": [10.5, 10.5, 31.0], "elements": "O Si O O Si Si O O O O O Si O Si O Si O O Si O O O O Si Si O Si O Si O Si O O O Si Si O O Si O O O Si O Si O Si Si Si O O O Si Si O O O Si O O O O O O O Si O O O O O O O O O Hf Hf O O O O O O O O Hf O O O O O O O Hf O O O O O O Hf Hf O O O O Hf O Hf Hf O O O Hf Hf O O O O Hf O O O Hf O Hf O O O Hf Hf Hf O Hf O Hf O Hf Hf Hf Hf O O Hf O O Rb O O O O O O W Rb O O W O O W O O O W O O W W O O", "tags": "100000110010011000101101101111001010101110010001001100001110001000001010212211122222122112221212211112211111122111121221112122222222221111221111111111111111111111111111111", "positions_angstrom": [[8.438, 9.414, 9.862], [5.124, 1.172, 6.465], [5.323, 3.706, 8.803], [8.865, 1.651, 6.168], [7.66, 2.62, 6.687], [10.136, 1.412, 7.138], [7.753, 1.354, 12.56], [3.724, 0.432, 10.616], [8.237, 4.099, 6.434], [4.528, 6.225, 8.809], [0.338, 8.451, 12.523], [8.641, 9.618, 8.295], [7.549, 8.554, 5.443], [3.554, 0.906, 12.163], [3.136, 2.486, 12.146], [0.167, 6.698, 8.829], [8.772, 8.165, 7.593], [3.753, 8.69, 9.27], [2.831, 9.983, 9.656], [9.89, 0.076, 8.016], [9.95, 4.286, 10.417], [5.067, 0.94, 12.764], [0.75, 8.021, 8.033], [9.837, 7.352, 11.835], [1.008, 9.893, 12.081], [2.434, 0.303, 8.329], [7.347, 8.642, 10.788], [8.268, 7.77, 11.794], [2.339, 3.453, 11.122], [3.318, 4.337, 10.208], [5.025, 7.752, 8.853], [9.002, 6.321, 5.624], [6.191, 1.77, 10.515], [10.246, 2.674, 8.166], [9.286, 1.667, 12.142], [6.013, 2.256, 9.0], [10.359, 0.49, 12.442], [3.163, 4.462, 7.406], [10.306, 2.826, 9.762], [1.474, 4.445, 12.081], [6.515, 9.765, 11.556], [3.552, 1.296, 6.085], [1.809, 5.321, 7.103], [2.387, 10.451, 12.808], [9.44, 5.14, 6.653], [1.423, 5.681, 8.656], [2.34, 0.419, 6.719], [10.342, 4.462, 12.009], [8.935, 7.883, 5.984], [7.305, 10.165, 7.57], [1.468, 9.678, 10.517], [9.738, 3.134, 12.743], [4.047, 4.688, 8.798], [1.264, 8.144, 6.484], [5.156, 1.198, 8.103], [0.493, 4.634, 6.383], [6.264, 7.81, 9.917], [6.4, 0.84, 11.838], [9.322, 1.786, 10.506], [9.471, 5.82, 8.13], [0.996, 1.225, 6.313], [10.416, 8.448, 5.58], [9.88, 5.899, 12.595], [2.024, 6.709, 6.237], [6.22, 2.295, 5.975], [6.49, 9.203, 6.522], [7.465, 2.416, 8.291], [5.609, 8.139, 7.378], [10.348, 7.122, 10.321], [2.268, 9.375, 6.196], [1.353, 2.54, 10.214], [5.518, 10.246, 5.787], [4.378, 5.051, 25.507], [5.485, 5.092, 21.888], [6.862, 10.3, 23.739], [8.337, 3.3, 25.126], [9.29, 6.805, 21.438], [5.479, 8.432, 21.759], [2.631, 6.866, 19.87], [1.613, 3.297, 23.74], [4.38, 8.549, 25.504], [6.86, 3.301, 23.744], [9.585, 3.308, 23.539], [4.381, 1.55, 25.504], [2.966, 8.576, 21.688], [5.748, 5.051, 24.034], [4.338, 10.302, 23.547], [0.234, 8.577, 21.832], [5.487, 3.357, 19.973], [1.613, 6.796, 23.743], [1.938, 1.545, 25.554], [9.632, 1.552, 25.492], [7.995, 3.359, 19.891], [0.499, 5.047, 24.026], [8.233, 5.028, 21.765], [7.192, 8.551, 25.555], [1.937, 5.044, 25.556], [0.204, 1.515, 21.91], [0.626, 8.797, 18.135], [5.463, 1.589, 21.85], [1.515, 1.583, 20.162], [0.502, 8.546, 24.023], [4.334, 6.802, 23.548], [7.843, 6.763, 19.928], [0.132, 10.452, 19.923], [1.354, 4.798, 18.14], [6.658, 1.704, 19.996], [2.782, 3.384, 19.814], [6.677, 8.463, 20.094], [0.503, 1.546, 24.022], [7.193, 1.549, 25.554], [5.658, 10.323, 19.961], [2.929, 5.068, 21.678], [9.335, 10.258, 21.468], [4.096, 3.325, 21.44], [1.938, 8.548, 25.554], [5.32, 6.511, 16.02], [6.862, 6.8, 23.744], [1.615, 10.297, 23.737], [1.425, 5.12, 20.226], [9.627, 1.009, 17.542], [0.129, 6.784, 19.959], [9.631, 5.052, 25.5], [9.359, 3.249, 21.431], [9.633, 8.548, 25.495], [8.338, 6.798, 25.127], [4.333, 3.305, 23.549], [9.585, 6.801, 23.538], [7.191, 5.05, 25.557], [3.083, 3.296, 25.133], [8.339, 10.298, 25.124], [5.75, 1.549, 24.032], [9.588, 10.3, 23.538], [3.085, 10.296, 25.13], [2.958, 1.583, 21.61], [6.844, 4.972, 20.313], [6.978, 8.361, 14.73], [3.997, 6.806, 21.44], [3.085, 6.796, 25.133], [5.751, 8.55, 24.032], [4.111, 10.33, 21.37], [8.163, 1.382, 21.349], [5.306, 6.626, 19.768], [1.5, 8.552, 20.164], [3.96, 5.039, 17.856], [8.13, 8.598, 21.631], [9.96, 6.34, 16.696], [4.251, 8.635, 14.824], [5.67, 10.316, 16.447], [5.848, 8.059, 17.849], [8.278, 9.728, 19.434], [0.272, 3.297, 20.072], [6.57, 2.773, 15.807], [9.599, 9.781, 18.103], [4.334, 4.388, 14.086], [8.766, 1.452, 15.089], [8.724, 8.901, 16.908], [5.655, 8.501, 15.801], [4.196, 1.721, 15.124], [0.208, 5.076, 21.906], [5.284, 1.617, 16.441], [9.136, 3.721, 16.686], [6.747, 5.134, 18.059], [1.61, 1.955, 18.049], [8.364, 2.188, 16.585], [2.677, 10.279, 19.868], [2.458, 3.656, 15.944], [5.345, 6.143, 17.828], [2.494, 3.47, 17.659], [7.02, 1.572, 17.943], [4.261, 2.357, 17.727]]}, "structure_after_r2SCAN": {"cell_angstrom": [10.5, 10.5, 31.0], "elements": "O Si O O Si Si O O O O O Si O Si O Si O O Si O O O O Si Si O Si O Si O Si O O O Si Si O O Si O O O Si O Si O Si Si Si O O O Si Si O O O Si O O O O O O O Si O O O O O O O O O Hf Hf O O O O O O O O Hf O O O O O O O Hf O O O O O O Hf Hf O O O O Hf O Hf Hf O O O Hf Hf O O O O Hf O O O Hf O Hf O O O Hf Hf Hf O Hf O Hf O Hf Hf Hf Hf O O Hf O O Rb O O O O O O W Rb O O W O O W O O O W O O W W O O", "tags": "100000110010011000101101101111001010101110010001001100001110001000001010212211122222122112221212211112211111122111121221112122222222221111221111111111111111111111111111111", "positions_angstrom": [[8.428, 9.429, 9.863], [5.124, 1.172, 6.465], [5.323, 3.706, 8.803], [8.865, 1.651, 6.168], [7.66, 2.62, 6.687], [10.136, 1.412, 7.138], [7.765, 1.344, 12.557], [3.715, 0.444, 10.63], [8.237, 4.099, 6.434], [4.528, 6.225, 8.809], [0.322, 8.452, 12.501], [8.641, 9.618, 8.295], [7.549, 8.554, 5.443], [3.539, 0.914, 12.182], [3.09, 2.484, 12.165], [0.167, 6.698, 8.829], [8.772, 8.165, 7.593], [3.753, 8.69, 9.27], [2.838, 9.988, 9.661], [9.89, 0.076, 8.016], [9.933, 4.281, 10.4], [5.045, 0.971, 12.794], [0.75, 8.021, 8.033], [9.813, 7.36, 11.826], [1.008, 9.888, 12.077], [2.434, 0.303, 8.329], [7.329, 8.673, 10.792], [8.246, 7.794, 11.8], [2.33, 3.453, 11.123], [3.302, 4.32, 10.193], [5.025, 7.752, 8.853], [9.002, 6.321, 5.624], [6.18, 1.785, 10.525], [10.246, 2.674, 8.166], [9.282, 1.659, 12.112], [6.013, 2.256, 9.0], [10.364, 0.496, 12.425], [3.163, 4.462, 7.406], [10.301, 2.821, 9.759], [1.449, 4.456, 12.064], [6.489, 9.793, 11.555], [3.552, 1.296, 6.085], [1.809, 5.321, 7.103], [2.387, 10.43, 12.81], [9.44, 5.14, 6.653], [1.423, 5.681, 8.656], [2.34, 0.419, 6.719], [10.314, 4.463, 11.99], [8.935, 7.883, 5.984], [7.305, 10.165, 7.57], [1.472, 9.679, 10.514], [9.729, 3.126, 12.721], [4.047, 4.688, 8.798], [1.264, 8.144, 6.484], [5.156, 1.198, 8.103], [0.493, 4.634, 6.383], [6.259, 7.829, 9.916], [6.381, 0.866, 11.866], [9.313, 1.776, 10.483], [9.471, 5.82, 8.13], [0.996, 1.225, 6.313], [10.416, 8.448, 5.58], [9.846, 5.898, 12.567], [2.024, 6.709, 6.237], [6.22, 2.295, 5.975], [6.49, 9.203, 6.522], [7.465, 2.416, 8.291], [5.609, 8.139, 7.378], [10.318, 7.126, 10.311], [2.268, 9.375, 6.196], [1.342, 2.54, 10.219], [5.518, 10.246, 5.787], [3.298, 4.856, 25.888], [4.41, 4.902, 22.265], [5.782, 10.105, 24.12], [7.257, 3.106, 25.507], [8.216, 6.61, 21.823], [4.403, 8.228, 22.134], [1.568, 6.675, 20.253], [0.532, 3.102, 24.121], [3.3, 8.354, 25.884], [5.779, 3.106, 24.124], [8.504, 3.114, 23.92], [3.3, 1.355, 25.885], [1.89, 8.388, 22.069], [4.667, 4.856, 24.415], [3.257, 10.107, 23.928], [-0.837, 8.385, 22.207], [4.422, 3.156, 20.345], [0.532, 6.602, 24.124], [0.858, 1.35, 25.935], [8.552, 1.358, 25.873], [6.934, 3.167, 20.274], [-0.582, 4.853, 24.406], [7.159, 4.834, 22.148], [6.112, 8.357, 25.936], [0.857, 4.85, 25.936], [-0.863, 1.32, 22.284], [-0.46, 8.586, 18.52], [4.395, 1.397, 22.222], [0.448, 1.387, 20.532], [-0.578, 8.351, 24.404], [3.253, 6.608, 23.929], [6.774, 6.568, 20.311], [-0.931, 10.263, 20.29], [0.29, 4.621, 18.525], [5.598, 1.513, 20.37], [1.735, 3.205, 20.176], [5.608, 8.276, 20.477], [-0.578, 1.352, 24.403], [6.112, 1.354, 25.934], [4.602, 10.129, 20.349], [1.856, 4.873, 22.068], [8.279, 10.057, 21.849], [3.03, 3.132, 21.814], [0.858, 8.354, 25.935], [4.42, 6.365, 16.415], [5.781, 6.605, 24.125], [0.534, 10.103, 24.118], [0.368, 4.92, 20.616], [8.593, 0.824, 17.934], [-0.941, 6.58, 20.345], [8.55, 4.858, 25.88], [8.297, 3.05, 21.809], [8.552, 8.354, 25.876], [7.258, 6.604, 25.508], [3.252, 3.111, 23.93], [8.505, 6.606, 23.919], [6.11, 4.855, 25.938], [2.003, 3.101, 25.514], [7.258, 10.104, 25.505], [4.669, 1.355, 24.413], [8.508, 10.106, 23.919], [2.004, 10.102, 25.511], [1.888, 1.394, 21.981], [5.776, 4.775, 20.703], [5.504, 8.401, 14.916], [2.925, 6.612, 21.826], [2.004, 6.601, 25.514], [4.67, 8.356, 24.413], [3.044, 10.139, 21.749], [7.101, 1.172, 21.706], [4.231, 6.412, 20.134], [0.437, 8.359, 20.547], [2.893, 4.888, 18.148], [7.054, 8.411, 22.015], [8.71, 6.099, 17.433], [2.854, 8.411, 15.664], [4.566, 10.209, 16.873], [4.795, 7.895, 18.268], [7.23, 9.494, 19.788], [-0.79, 3.102, 20.449], [5.601, 2.72, 16.256], [8.532, 9.585, 18.455], [3.266, 4.455, 14.561], [7.647, 1.224, 15.482], [7.649, 8.764, 17.224], [4.455, 8.394, 16.267], [3.375, 1.63, 15.303], [-0.866, 4.875, 22.282], [4.29, 1.523, 16.75], [8.226, 3.487, 17.015], [5.694, 4.93, 18.45], [0.56, 1.777, 18.421], [7.348, 2.008, 16.973], [1.621, 10.085, 20.244], [1.334, 3.441, 16.294], [4.305, 5.961, 18.206], [1.42, 3.298, 18.012], [5.979, 1.401, 18.314], [3.198, 2.229, 17.979]]}, "run_times": ["melt and quench of 2 cells with the learned potential PET-MAD, 64 runs (171 atoms): 2,789 to 5,677 s each on 4 vCPUs (AMD EPYC, Intel Xeon).", "r²SCAN relaxation, 128 runs (171 atoms): 146 to 1,477 s each on 16 vCPUs (AMD EPYC, Intel Xeon).", "HSE06 single point, 4 runs (171 atoms): 483 to 1,180 s each on 16 vCPUs (AMD EPYC, Intel Xeon)."]}